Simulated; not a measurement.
{"formula": "Na2TlPbCl6", "space_group": "R3", "property": "effective masses", "method": {"name": "r²SCAN+rVV10 without spin–orbit coupling or phonons, as the bare bands' conductivity masses, averaged over each edge's carriers at 300 K", "program": "The DFT code and BoltzTraP2 26.3.1"}, "notes": ["A carrier's mass is the harmonic mean over directions.", "The distance to the next band is the least at one k-point, among the states within 0.1 eV of the edge.", "The masses are averaged over magnetic domains.", "Spin–orbit coupling on its heavy atoms can change the masses markedly.", "The moments are held in their order, which a real crystal may have lost at 300 K. Another order, even of nearly the same energy, can halve or double a heavy mass.", "The remaining notes are on the crystal's structure and ground state.", "r²SCAN+rVV10 can choose the wrong magnetic order, or give one to a crystal that really has none."], "caution": "Some of these results are doubtful; see the notes after them.", "structure": {"cell": {"a": 7.1, "c": 18.84}, "sites": [["Na", "3a", 0, 0, 0], ["Na", "3a", 0, 0, 0.4997], ["Tl", "3a", 0, 0, 0.2012], ["Pb", "3a", 0, 0, 0.7019], ["Cl", "9b", 0.0127, 0.3095, 0.5976], ["Cl", "9b", 0.021, 0.7114, 0.0979]], "relaxed_in": "r²SCAN+rVV10", "starting_structure": "a calculated one from the Alexandria database"}, "values": {"electron_mass_mₑ": 9.8, "electron_masses_by_direction_mₑ": {"in the ab plane": 7.0, "along c": 46}, "electron_density_of_states_mass_mₑ": 7.0, "effective_density_of_conduction_states_at_300_K_per_cm3": 4.7e+20, "distance_to_the_next_conduction_band_of_its_spin_eV": 3.5, "hole_mass_mₑ": 5.3, "hole_masses_by_direction_mₑ": {"in the ab plane": 4.0, "along c": 14}, "hole_density_of_states_mass_mₑ": 4.4, "effective_density_of_valence_states_at_300_K_per_cm3": 2.3e+20, "distance_to_the_next_valence_band_of_its_spin_eV": 0.93}, "ground_state": {"method": "r²SCAN+rVV10", "program": "dft", "energy_above_hull_meV_per_atom": 85, "magnetic_order": "antiferromagnetic"}, "notes_on_the_results": {"notes": ["The gap of these bands, 0.29 eV, is well under HSE06's, 0.80, so their edges may be other states than the real ones, or have other shapes.", "The magnetic cell is twice as large as the crystal's primitive cell. That folds the bands, so the next band can be the same one, brought from another wavevector.", "The remaining notes are on the crystal's structure and ground state.", "In r²SCAN+rVV10, a gap as narrow as this crystal's is often half the real one, or less."], "on_the_method": {"known_error": "We have no test on magnets or on bands as narrow as its electrons' and holes', whose masses depend strongly on the functional, and whose real carriers often hop as small polarons."}}, "run_times": {"this_property": ["r²SCAN+rVV10 single point with band energies, 5 runs (20 atoms, 200 k-points, spin-polarised): from 68 s (bands at 56 k-points) to 4.4 min (bands at 320 k-points) on 16 vCPUs (Intel Xeon), summing to 15 min.", "BoltzTraP2, band interpolation and Boltzmann transport (20 atoms, 4 bands, 358 irreducible k-points): 3 s on 4 vCPUs (AMD EPYC).", "Together these used 4.0 vCPU-hours."]}}